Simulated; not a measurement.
{"formula": "Zr3TiNb3N8", "space_group": "R-3m", "property": "relaxed structure and formation energy", "method": {"name": "r²SCAN", "program": "dft", "known_error": "On compounds other than oxides and halides in our tests, it missed measured formation enthalpies by 0.06 eV per atom and volumes by 1.6% on average. Its competing phases and elements may have used any of our builds. Put on one zero, their energies agreed within 0.13 meV per atom in nine of ten, but about one magnetic run in fifty ended in another state."}, "notes": ["A learned potential took the relaxation's first steps, and DFT finished it. No distortion of lower symmetry was looked for, except any that an order of spins or orbitals brings, so the crystal may be unstable against one.", "The hull is built from a list of measured and predicted phases of these elements, in the same method. Most of those were relaxed by a learned potential and then loosely by DFT, which in a few left the potential's cell as it was.", "In our tests the cohesive energies of 22 transition metals missed by 0.4 eV per atom on average, and a compound carries its elements' errors in proportion.", "The states at the Fermi level are averaged over about 0.1 eV.", "A label such as N1 counts that element's sites, in the structure's order.", "Our list of phases has no other structure of this formula, so none was compared."], "structure": {"cell": {"a": 6.236, "c": 15.467}, "sites": [["Zr", "9d", 0.5, 0, 0.5], ["Ti", "3a", 0, 0, 0], ["Nb", "9e", 0.5, 0, 0], ["N", "6c", 0, 0, 0.2511], ["N", "18h", 0.1609, 0.8391, 0.0777]], "relaxed_in": "r²SCAN", "before_relaxation": {"source": "a calculated one from the Alexandria database", "space_group": "R-3m", "cell": {"a": 6.281, "c": 15.605}, "sites": [["Zr", "9d", 0.5, 0, 0.5], ["Ti", "3a", 0, 0, 0], ["Nb", "9e", 0.5, 0, 0], ["N", "6c", 0, 0, 0.251], ["N", "18h", 0.1609, 0.8391, 0.0779]]}}, "values": {"formation_energy_eV_per_atom": -1.58, "energy_above_hull_meV_per_atom": 61, "cohesive_energy_eV_per_atom": 6.87, "band_gap_eV": 0.0, "states_at_fermi_level_per_eV_per_atom": 0.42, "unenhanced_sommerfeld_coefficient_mJ_per_K2_per_mol_of_atoms": 0.98, "density_g_per_cm3": 6.81, "volume_Å3_per_atom": 11.58, "magnetic_order": "none", "dimensions_of_bonding": 3, "is_polar": false, "nearest_neighbours_Å": {"Ti–N": 2.11, "Nb–N": 2.19, "Zr–N": 2.22}, "neighbours": {"Zr": "6 N (2 at 2.22 and 4 at 2.24 Å), 4 Zr at 3.12 Å, 4 Nb at 3.14 Å and 2 Ti at 3.14 Å [ZrN₆ octahedron, angles 84 to 96°]", "Ti": "6 N at 2.11 Å, 6 Nb at 3.12 Å and 6 Zr at 3.14 Å [TiN₆ octahedron]", "Nb": "6 N (4 at 2.19 and 2 at 2.20 Å), 4 Nb at 3.12 Å, 2 Ti at 3.12 Å and 4 Zr at 3.14 Å [NbN₆ octahedron, angles 85 to 95°]", "N1": "3 Nb at 2.20 Å and 3 Zr at 2.22 Å", "N2": "1 Ti at 2.11 Å, 2 Nb at 2.19 Å and 2 Zr at 2.24 Å"}, "lowest_mixture_of_other_formulas": [{"formula": "TiNb9N12", "space_group": "P312", "share_of_atoms": 0.489, "formation_energy_eV_per_atom": -1.362, "structure_is_from": "our own calculations"}, {"formula": "ZrN", "space_group": "P6_3/mmc", "share_of_atoms": 0.222, "formation_energy_eV_per_atom": -1.953, "structure_is_from": "our own calculations"}, {"formula": "Zr4N5", "space_group": "C2/m", "share_of_atoms": 0.2, "formation_energy_eV_per_atom": -1.844, "structure_is_from": "OQMD"}, {"formula": "TiN", "space_group": "Fm-3m", "share_of_atoms": 0.089, "formation_energy_eV_per_atom": -1.943, "structure_is_from": "the Materials Project"}], "energy_above_that_mixture_meV_per_atom": 61}, "notes_on_the_results": {"notes": ["Through its 6 N, Zr shares edges with 4 Zr, 2 Ti and 4 Nb, and corners with 6 Nb. Through its 6 N, Ti shares edges with 6 Zr and 6 Nb. Through its 6 N, Nb shares edges with 4 Zr, 2 Ti and 4 Nb, and corners with 6 Zr.", "The formation energy is relative to ω-Zr (lower in r²SCAN than its usual form), ω-Ti (lower in r²SCAN than its usual form), bcc Nb and N₂ molecules.", "The ZrN in the mixture lies 16 meV per atom below a measured form, which is in space group Fm-3m (COD 1538058).", "No lower state came from starting with parallel or opposed spins."]}, "run_times": {"relaxation_and_ground_state": ["The learned potential PET-MAD, first guess at the structure, which DFT may not use (15 atoms): 13 s on 4 vCPUs (AMD EPYC).", "r²SCAN single point, 6 runs (15 atoms): from 7 s (6×6×6 k-mesh, light settings) to 14 s (8×8×8 k-mesh) on 4 vCPUs (AMD EPYC), summing to 60 s.", "r²SCAN single point, 3 runs (30 atoms, 108 k-points, spin-polarised, light settings): 9 to 13 s each on 16 vCPUs (AMD EPYC), summing to 34 s.", "r²SCAN relaxation (15 atoms, 6×6×6 k-mesh, 5 steps): 9 s on 16 vCPUs (AMD EPYC).", "r²SCAN single point with band energies (15 atoms, 320 k-points, bands at 162 k-points): 11 s on 16 vCPUs (AMD EPYC).", "Together these used 19 vCPU-minutes."]}}